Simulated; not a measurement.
{"material": "Ge/GaAs₀.₈₁₂₅Sb₀.₁₈₇₅ on Ge(110)", "family": "junctions between semiconductors of different families", "design": {"substrate": "Ge", "face": "110", "first": "Ge", "second": "GaAs0.8125Sb0.1875"}, "junction": "Ge/GaAs₀.₈₁₂₅Sb₀.₁₈₇₅ on Ge(110)", "substrate": "Ge", "face": "110", "method": "VASP. Each layer is strained to the substrate's lattice and relaxed in r²SCAN+rVV10. Its band edges are HSE06's, plus the shift that spin–orbit coupling gives the valence edge in r²SCAN. A superlattice of the two, relaxed in r²SCAN, lines them up. An alloy's conduction edge is the centre of its lowest unfolded valley. Its valence edge comes from the centre of its cell's three top levels, split again by the standard three-band formula, with its parents' calculated splitting under this strain and the cell's own strength of spin–orbit coupling.", "check_against_measurements": {"summary": "Against 14 measured junctions between families, the barrier for holes missed by 0.38 eV on average and by up to 0.75. Ten have germanium or its tin alloy as one side, six of them from one laboratory, and all ten steps came out too large in size. Only two join a III–V to a II–VI, and both came out about 0.2 eV too small. The other two, with silicon and copper chloride, came out 0.6 eV too small, and silicon-rich layers were left out of these rules after that was seen. Ten were measured on (001), where the offset depends on the interface's make-up, and all were calculated on (110). Barriers for electrons missed by 0.34 on average, their changes were no better than predicting none, and the gaps weren't scored.", "properties": {"barrier for holes": {"bar": "missed, with values 0.38 eV off on average against a bar of 0.34, though its error in a change is 0.17 where predicting no change has 0.49", "least_change_taken_as_resolved": "0.65 eV"}}, "failed": {"barrier for electrons": "an error in a change of 0.34 eV, against a bar of 0.17 and 0.33 for predicting no change"}}, "limits": "The atoms are at rest and the interfaces abrupt. Each layer is taken as coherent and uniform, whether or not it could be grown so. This method's gaps are mostly too small, by up to about 0.3 eV in cubic III–V compounds, 0.5 in cubic II–VI ones and 0.9 in ZnO, so it can close a narrow gap that is really open. Real interfaces between families mix and dope each other, which is left out. Against the centre of the top levels in cells of 256 atoms, in r²SCAN without spin–orbit coupling, an alloy's valence edge was mostly within 0.04 eV, but up to 0.12 too low in alloys of very unlike anions, whose highest, partly localised level lay up to 0.18 above it. The small cell also mixes the valleys, so the conduction edge can lie 0.3 eV above the cell's lowest level, and is then uncertain by about 0.1.", "definition": "A barrier is the step in energy that a carrier meets in passing from the first layer into the second, as the mean of the superlattice's two interfaces. For electrons it is the second layer's conduction edge less the first's, and for holes the first layer's valence edge less the second's.", "barriers_eV": {"HSE06": {"electrons": 0.059, "holes": 0.291}, "HSE06 with spin–orbit coupling": {"electrons": 0.059, "holes": 0.268}}, "alignment_as_calculated": "of type I, with both carriers in the first layer, though its smaller barrier is near enough to zero for the method's error to change the type", "first_layer": {"material": "Ge", "cell": "four atoms", "unstrained_a_by_Vegards_law_A": 5.65, "mean_strain_in_plane_percent": 0.0, "strain_along_growth_axis_percent": -0.0, "mean_tensile_stress_in_plane_GPa": -0.1, "mean_bond_lengths_A": {"Ge–Ge": 2.447}, "band_gap_eV": {"HSE06": 0.812, "HSE06 with spin–orbit coupling": 0.716}, "HSE06_valleys_above_conduction_edge_eV": {"L": [-0.0, -0.0, 0.0, 0.0], "Γ": [0.09], "Δ": [0.24, 0.24, 0.24], "X": [0.44, 0.44, 0.44]}, "r2SCAN_splitting_of_top_two_valence_bands_eV": 0.0, "structure_before_relaxing": {"cell_A": [[3.995, 0.0, 0.0], [0.0, 5.65, 0.0], [0.0, 0.0, 3.995]], "symbols": ["Ge", "Ge", "Ge", "Ge"], "positions_A": [[0.0, 0.0, 0.999], [0.0, 1.412, 2.996], [1.998, 2.825, 2.996], [1.998, 4.238, 0.999]]}, "structure_after_relaxing": {"cell_A": [[3.995, 0.0, 0.0], [0.0, 5.65, 0.0], [0.0, 0.0, 3.995]], "symbols": ["Ge", "Ge", "Ge", "Ge"], "positions_A": [[0.0, 0.0, 0.999], [0.0, 1.412, 2.996], [1.998, 2.825, 2.996], [1.998, 4.238, 0.999]]}}, "second_layer": {"material": "GaAs0.8125Sb0.1875", "cell": "one special quasirandom structure of 32 atoms", "unstrained_a_by_Vegards_law_A": 5.737, "mean_strain_in_plane_percent": -1.52, "strain_along_growth_axis_percent": 0.96, "mean_tensile_stress_in_plane_GPa": -2.4, "mean_bond_lengths_A": {"Ga–As": 2.444, "Ga–Sb": 2.577}, "band_gap_eV": {"HSE06": 1.162, "HSE06 with spin–orbit coupling": 1.043}, "HSE06_valleys_above_conduction_edge_eV": {"Γ": [0.0], "L": [0.41, 0.41, 0.15, 0.15], "Δ": [0.58, 0.58, 0.36], "X": [0.65, 0.65, 0.39]}, "splitting_of_top_two_valence_bands_from_its_parents_under_this_strain_eV": 0.106, "small_cells_own_highest_level_above_the_valence_edge_eV": 0.067, "structure_before_relaxing": {"cell_A": [[7.99, 0.0, 0.0], [0.0, 11.3, 0.0], [0.0, 0.0, 8.188]], "symbols": ["Ga", "As", "Ga", "As", "Ga", "As", "Ga", "As", "Ga", "As", "Ga", "As", "Ga", "As", "Ga", "Sb", "Ga", "As", "Ga", "As", "Ga", "As", "Ga", "Sb", "Ga", "As", "Ga", "As", "Ga", "As", "Ga", "Sb"], "positions_A": [[0.0, 0.0, 1.024], [0.0, 1.412, 3.071], [1.998, 2.825, 3.071], [1.998, 4.238, 1.024], [0.0, 0.0, 5.118], [0.0, 1.412, 7.165], [1.998, 2.825, 7.165], [1.998, 4.238, 5.118], [0.0, 5.65, 1.024], [0.0, 7.062, 3.071], [1.998, 8.475, 3.071], [1.998, 9.888, 1.024], [0.0, 5.65, 5.118], [0.0, 7.062, 7.165], [1.998, 8.475, 7.165], [1.998, 9.888, 5.118], [3.995, 0.0, 1.024], [3.995, 1.412, 3.071], [5.993, 2.825, 3.071], [5.993, 4.238, 1.024], [3.995, 0.0, 5.118], [3.995, 1.412, 7.165], [5.993, 2.825, 7.165], [5.993, 4.238, 5.118], [3.995, 5.65, 1.024], [3.995, 7.062, 3.071], [5.993, 8.475, 3.071], [5.993, 9.888, 1.024], [3.995, 5.65, 5.118], [3.995, 7.062, 7.165], [5.993, 8.475, 7.165], [5.993, 9.888, 5.118]]}, "structure_after_relaxing": {"cell_A": [[7.99, 0.0, 0.0], [0.0, 11.3, 0.0], [0.0, 0.0, 8.191]], "symbols": ["Ga", "As", "Ga", "As", "Ga", "As", "Ga", "As", "Ga", "As", "Ga", "As", "Ga", "As", "Ga", "Sb", "Ga", "As", "Ga", "As", "Ga", "As", "Ga", "Sb", "Ga", "As", "Ga", "As", "Ga", "As", "Ga", "Sb"], "positions_A": [[0.012, -0.02, 1.024], [0.015, 1.428, 3.021], [1.998, 2.859, 3.052], [1.998, 4.225, 1.024], [-0.002, 0.173, 5.119], [0.015, 1.428, 7.218], [1.998, 2.859, 7.187], [1.998, 4.228, 5.119], [0.007, 5.613, 1.024], [0.017, 7.026, 3.025], [1.998, 8.435, 2.965], [1.998, 9.878, 1.024], [0.087, 5.729, 5.119], [0.017, 7.026, 7.214], [1.998, 8.435, 7.274], [1.998, 9.879, 5.119], [3.983, -0.02, 1.024], [3.98, 1.428, 3.021], [5.993, 2.788, 2.964], [5.993, 4.233, 1.024], [3.997, 0.173, 5.119], [3.98, 1.428, 7.218], [5.993, 2.788, 7.275], [5.993, 4.223, 5.119], [3.989, 5.613, 1.024], [3.978, 7.026, 3.025], [5.993, 8.409, 2.981], [5.993, 9.87, 1.024], [3.908, 5.729, 5.119], [3.978, 7.026, 7.214], [5.993, 8.409, 7.258], [5.993, 9.875, 5.12]]}}, "superlattice_before_relaxing": {"cell_A": [[7.99, 0.0, 0.0], [0.0, 11.3, 0.0], [0.0, 0.0, 32.363]], "symbols": ["Ge", "Ge", "Ge", "Ge", "Ge", "Ge", "Ge", "Ge", "Ge", "Ge", "Ge", "Ge", "Ge", "Ge", "Ge", "Ge", "Ge", "Ge", "Ge", "Ge", "Ge", "Ge", "Ge", "Ge", "Ge", "Ge", "Ge", "Ge", "Ge", "Ge", "Ge", "Ge", "Ge", "Ge", "Ge", "Ge", "Ge", "Ge", "Ge", "Ge", "Ge", "Ge", "Ge", "Ge", "Ge", "Ge", "Ge", "Ge", "Ge", "Ge", "Ge", "Ge", "Ge", "Ge", "Ge", "Ge", "Ge", "Ge", "Ge", "Ge", "Ge", "Ge", "Ge", "Ge", "Ga", "As", "Ga", "As", "Ga", "As", "Ga", "As", "Ga", "As", "Ga", "As", "Ga", "As", "Ga", "Sb", "Ga", "As", "Ga", "As", "Ga", "As", "Ga", "Sb", "Ga", "As", "Ga", "As", "Ga", "As", "Ga", "Sb", "Ga", "As", "Ga", "As", "Ga", "As", "Ga", "As", "Ga", "As", "Ga", "As", "Ga", "As", "Ga", "Sb", "Ga", "As", "Ga", "As", "Ga", "As", "Ga", "Sb", "Ga", "As", "Ga", "As", "Ga", "As", "Ga", "Sb"], "positions_A": [[7.99, 0.0, 0.999], [7.99, 1.412, 2.996], [1.998, 2.825, 2.996], [1.998, 4.238, 0.999], [7.99, 0.0, 4.994], [7.99, 1.412, 6.992], [1.998, 2.825, 6.992], [1.998, 4.238, 4.994], [7.99, 0.0, 8.989], [7.99, 1.412, 10.987], [1.998, 2.825, 10.987], [1.998, 4.238, 8.989], [7.99, 0.0, 12.984], [7.99, 1.412, 14.982], [1.998, 2.825, 14.982], [1.998, 4.238, 12.984], [7.99, 5.65, 0.999], [7.99, 7.062, 2.996], [1.998, 8.475, 2.996], [1.998, 9.888, 0.999], [7.99, 5.65, 4.994], [7.99, 7.062, 6.992], [1.998, 8.475, 6.992], [1.998, 9.888, 4.994], [7.99, 5.65, 8.989], [7.99, 7.062, 10.987], [1.998, 8.475, 10.987], [1.998, 9.888, 8.989], [7.99, 5.65, 12.984], [7.99, 7.062, 14.982], [1.998, 8.475, 14.982], [1.998, 9.888, 12.984], [3.995, 0.0, 0.999], [3.995, 1.412, 2.996], [5.993, 2.825, 2.996], [5.993, 4.238, 0.999], [3.995, 0.0, 4.994], [3.995, 1.412, 6.992], [5.993, 2.825, 6.992], [5.993, 4.238, 4.994], [3.995, 0.0, 8.989], [3.995, 1.412, 10.987], [5.993, 2.825, 10.987], [5.993, 4.238, 8.989], [3.995, 0.0, 12.984], [3.995, 1.412, 14.982], [5.993, 2.825, 14.982], [5.993, 4.238, 12.984], [3.995, 5.65, 0.999], [3.995, 7.062, 2.996], [5.993, 8.475, 2.996], [5.993, 9.888, 0.999], [3.995, 5.65, 4.994], [3.995, 7.062, 6.992], [5.993, 8.475, 6.992], [5.993, 9.888, 4.994], [3.995, 5.65, 8.989], [3.995, 7.062, 10.987], [5.993, 8.475, 10.987], [5.993, 9.888, 8.989], [3.995, 5.65, 12.984], [3.995, 7.062, 14.982], [5.993, 8.475, 14.982], [5.993, 9.888, 12.984], [0.012, 11.28, 17.005], [0.015, 1.428, 19.001], [1.998, 2.859, 19.032], [1.998, 4.225, 17.004], [7.989, 0.173, 21.1], [0.015, 1.428, 23.199], [1.998, 2.859, 23.168], [1.998, 4.228, 21.1], [0.007, 5.613, 17.004], [0.017, 7.026, 19.006], [1.998, 8.435, 18.946], [1.998, 9.878, 17.004], [0.087, 5.729, 21.1], [0.017, 7.026, 23.194], [1.998, 8.435, 23.254], [1.998, 9.879, 21.1], [3.983, 11.28, 17.004], [3.98, 1.428, 19.001], [5.993, 2.788, 18.945], [5.993, 4.233, 17.005], [3.997, 0.173, 21.1], [3.98, 1.428, 23.199], [5.993, 2.788, 23.255], [5.993, 4.223, 21.1], [3.989, 5.613, 17.004], [3.978, 7.026, 19.006], [5.993, 8.409, 18.962], [5.993, 9.87, 17.005], [3.908, 5.729, 21.1], [3.978, 7.026, 23.194], [5.993, 8.409, 23.238], [5.993, 9.875, 21.1], [0.012, 11.28, 25.196], [0.015, 1.428, 27.193], [1.998, 2.859, 27.223], [1.998, 4.225, 25.196], [7.989, 0.173, 29.291], [0.015, 1.428, 31.39], [1.998, 2.859, 31.359], [1.998, 4.228, 29.291], [0.007, 5.613, 25.196], [0.017, 7.026, 27.197], [1.998, 8.435, 27.137], [1.998, 9.878, 25.196], [0.087, 5.729, 29.291], [0.017, 7.026, 31.386], [1.998, 8.435, 31.446], [1.998, 9.879, 29.291], [3.983, 11.28, 25.196], [3.98, 1.428, 27.193], [5.993, 2.788, 27.136], [5.993, 4.233, 25.196], [3.997, 0.173, 29.291], [3.98, 1.428, 31.39], [5.993, 2.788, 31.446], [5.993, 4.223, 29.291], [3.989, 5.613, 25.196], [3.978, 7.026, 27.197], [5.993, 8.409, 27.153], [5.993, 9.87, 25.196], [3.908, 5.729, 29.291], [3.978, 7.026, 31.386], [5.993, 8.409, 31.43], [5.993, 9.875, 29.291]]}, "superlattice_after_relaxing": {"cell_A": [[7.99, 0.0, 0.0], [0.0, 11.3, 0.0], [0.0, 0.0, 32.363]], "symbols": ["Ge", "Ge", "Ge", "Ge", "Ge", "Ge", "Ge", "Ge", "Ge", "Ge", "Ge", "Ge", "Ge", "Ge", "Ge", "Ge", "Ge", "Ge", "Ge", "Ge", "Ge", "Ge", "Ge", "Ge", "Ge", "Ge", "Ge", "Ge", "Ge", "Ge", "Ge", "Ge", "Ge", "Ge", "Ge", "Ge", "Ge", "Ge", "Ge", "Ge", "Ge", "Ge", "Ge", "Ge", "Ge", "Ge", "Ge", "Ge", "Ge", "Ge", "Ge", "Ge", "Ge", "Ge", "Ge", "Ge", "Ge", "Ge", "Ge", "Ge", "Ge", "Ge", "Ge", "Ge", "Ga", "As", "Ga", "As", "Ga", "As", "Ga", "As", "Ga", "As", "Ga", "As", "Ga", "As", "Ga", "Sb", "Ga", "As", "Ga", "As", "Ga", "As", "Ga", "Sb", "Ga", "As", "Ga", "As", "Ga", "As", "Ga", "Sb", "Ga", "As", "Ga", "As", "Ga", "As", "Ga", "As", "Ga", "As", "Ga", "As", "Ga", "As", "Ga", "Sb", "Ga", "As", "Ga", "As", "Ga", "As", "Ga", "Sb", "Ga", "As", "Ga", "As", "Ga", "As", "Ga", "Sb"], "positions_A": [[7.997, 0.017, 1.01], [7.987, 1.482, 2.985], [1.998, 2.891, 2.998], [1.998, 4.264, 0.979], [7.991, 0.064, 4.99], [7.991, 1.476, 6.993], [1.998, 2.89, 7.004], [1.998, 4.299, 5.0], [7.991, 0.062, 8.995], [7.991, 1.476, 10.994], [1.998, 2.89, 11.013], [1.998, 4.299, 9.008], [7.991, 0.076, 12.998], [7.986, 1.424, 15.038], [1.998, 2.829, 14.977], [1.998, 4.311, 13.017], [7.992, 5.659, 1.038], [7.988, 7.147, 2.991], [1.998, 8.555, 3.032], [1.998, 9.911, 1.011], [7.989, 5.715, 4.987], [7.991, 7.122, 6.994], [1.998, 8.536, 7.015], [1.998, 9.952, 5.026], [7.99, 5.711, 8.995], [7.991, 7.123, 10.994], [1.998, 8.537, 11.006], [1.998, 9.948, 9.01], [7.99, 5.726, 13.002], [7.988, 7.086, 15.034], [1.998, 8.489, 14.945], [1.998, 9.964, 12.995], [3.989, 0.017, 1.01], [3.998, 1.482, 2.985], [5.993, 2.898, 3.03], [5.993, 4.262, 1.018], [3.994, 0.064, 4.99], [3.995, 1.476, 6.993], [5.993, 2.888, 7.014], [5.993, 4.3, 5.023], [3.994, 0.062, 8.995], [3.995, 1.476, 10.994], [5.993, 2.888, 11.006], [5.993, 4.299, 9.009], [3.994, 0.076, 12.998], [3.999, 1.424, 15.038], [5.993, 2.836, 14.947], [5.993, 4.312, 12.997], [3.993, 5.659, 1.038], [3.998, 7.148, 2.991], [5.993, 8.566, 3.017], [5.993, 9.907, 0.977], [3.996, 5.715, 4.987], [3.994, 7.122, 6.994], [5.993, 8.536, 7.012], [5.993, 9.954, 5.021], [3.995, 5.711, 8.995], [3.994, 7.123, 10.994], [5.993, 8.536, 11.009], [5.993, 9.948, 9.01], [3.996, 5.726, 13.002], [3.998, 7.086, 15.034], [5.993, 8.501, 14.961], [5.993, 9.965, 13.001], [0.005, 11.269, 16.996], [0.018, 1.366, 19.019], [1.998, 2.798, 19.034], [1.998, 4.196, 17.016], [7.989, 0.111, 21.105], [0.015, 1.363, 23.198], [1.998, 2.792, 23.16], [1.998, 4.165, 21.1], [0.003, 5.613, 16.975], [0.02, 6.949, 19.022], [1.998, 8.36, 18.914], [1.998, 9.842, 16.982], [0.088, 5.664, 21.11], [0.015, 6.965, 23.193], [1.998, 8.372, 23.23], [1.998, 9.816, 21.069], [3.99, 11.269, 16.996], [3.977, 1.366, 19.019], [5.993, 2.718, 18.915], [5.993, 4.195, 16.976], [3.997, 0.111, 21.105], [3.98, 1.363, 23.198], [5.993, 2.722, 23.232], [5.993, 4.159, 21.073], [3.992, 5.613, 16.975], [3.975, 6.949, 19.022], [5.993, 8.322, 18.948], [5.993, 9.835, 17.02], [3.908, 5.664, 21.11], [3.98, 6.965, 23.193], [5.993, 8.349, 23.219], [5.993, 9.813, 21.076], [0.012, 11.215, 25.188], [0.015, 1.361, 27.18], [1.998, 2.791, 27.195], [1.998, 4.163, 25.178], [7.989, 0.097, 29.272], [0.016, 1.413, 31.341], [1.998, 2.866, 31.357], [1.998, 4.159, 29.249], [0.005, 5.549, 25.188], [0.015, 6.964, 27.184], [1.998, 8.37, 27.115], [1.998, 9.812, 25.173], [0.087, 5.655, 29.268], [0.02, 6.997, 31.343], [1.998, 8.422, 31.478], [1.998, 9.803, 29.276], [3.983, 11.215, 25.188], [3.98, 1.361, 27.18], [5.993, 2.72, 27.114], [5.993, 4.166, 25.174], [3.996, 0.097, 29.272], [3.979, 1.413, 31.341], [5.993, 2.78, 31.476], [5.993, 4.149, 29.273], [3.99, 5.549, 25.188], [3.98, 6.964, 27.184], [5.993, 8.347, 27.13], [5.993, 9.808, 25.175], [3.908, 5.655, 29.268], [3.976, 6.997, 31.343], [5.993, 8.387, 31.447], [5.993, 9.802, 29.272]]}, "run_times": ["r²SCAN+rVV10 relaxation of a strained layer in VASP, 2 runs (4 to 32 atoms): 65 to 1,695 s each on 16 vCPUs (AMD EPYC, Intel Xeon).", "r²SCAN and HSE06 levels of a strained layer in VASP, 2 runs (4 to 32 atoms): 246 to 2,529 s each on 16 vCPUs (AMD EPYC, Intel Xeon).", "r²SCAN levels of a strained layer, without and with spin–orbit coupling, in VASP, 2 runs (4 to 32 atoms): 62 to 1,064 s each on 16 vCPUs (AMD EPYC, Intel Xeon).", "r²SCAN relaxation of the superlattice in VASP (128 atoms): 1,452 s on 60 vCPUs (Intel Xeon)."]}